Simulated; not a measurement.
{"formula": "Na2CdGe2S6", "space_group": "Cc", "property": "relaxed structure and ground state", "method": {"name": "BEEF-vdW", "program": "VASP 6.6.1", "in_general": "The crystal is relaxed with density functional theory in VASP, a plane-wave PAW code, using BEEF-vdW, a nonlocal van der Waals functional that was trained on molecules, solids and surfaces, with spin. DFT starts from a learned potential's guess (PET-MAD or PET-OMat) where that lies near the starting structure, and from the starting structure too where the guess goes far. A few collinear magnetic orders are tried wherever a moment survives, and the relaxation keeps the starting symmetry unless such an order lowers it. All this is at 0 K, for perfectly ordered crystals, without zero-point energy, spin–orbit coupling or a Hubbard U. VASP gives the energies, forces and stresses, and our own optimiser moves the atoms and the cell, with the stress corrected for the finite cutoff."}, "values": {"volume_Å3_per_atom": 25.36, "density_g_per_cm3": 2.95, "formation_energy_eV_per_atom": -0.714, "band_gap_eV": 2.24, "least_direct_gap_eV": 2.24, "magnetic_order": "none"}, "structure": {"cell": {"a": 7.433, "b": 12.821, "c": 11.833, "beta": 98.28}, "sites": [["Na", "4a", 0, 0.0096, 0], ["Na", "4a", 0.1086, 0.2995, 0.6379], ["Cd", "4a", 0.1667, 0.2509, 0.2889], ["Ge", "4a", 0.0383, 0.6391, 0.5106], ["Ge", "4a", 0.3529, 0.023, 0.7625], ["S", "4a", 0.0928, 0.0551, 0.2746], ["S", "4a", 0.1081, 0.4322, 0.8452], ["S", "4a", 0.3005, 0.3408, 0.1228], ["S", "4a", 0.3462, 0.186, 0.8141], ["S", "4a", 0.3657, 0.2811, 0.4842], ["S", "4a", 0.389, -0.002, 0.5745]], "relaxed_in": "BEEF-vdW", "starting_structure": "a measured one from the Crystallography Open Database", "before_relaxation": {"space_group": "Cc", "cell": {"a": 7.312, "b": 12.672, "c": 11.528, "beta": 98.87}, "sites": [["Na", "4a", 0, 0.0115, 0], ["Na", "4a", 0.1003, 0.3, 0.6318], ["Cd", "4a", 0.1667, 0.2487, 0.2923], ["Ge", "4a", 0.0409, 0.6372, 0.5148], ["Ge", "4a", 0.3569, 0.0246, 0.7662], ["S", "4a", 0.0958, 0.0547, 0.2756], ["S", "4a", 0.1126, 0.4341, 0.8487], ["S", "4a", 0.3017, 0.3436, 0.1314], ["S", "4a", 0.3496, 0.1869, 0.8219], ["S", "4a", 0.3713, 0.2794, 0.4874], ["S", "4a", 0.3872, 0.0006, 0.5772]]}}, "measured": ["Measured at an unlisted temperature: a = 7.312 Å, b = 12.672 Å, c = 11.528 Å and β = 98.87° (Li et al., Dalton Transactions, 2017; COD 7041835). The relaxed volume is 5.7% larger. In the measured cell, the relaxed fractional coordinates put every atom within 0.12 Å of its measured place."], "notes_on_the_results": {"notes": ["Relaxed Na₂CdGe₂S₆: space group Cc, 22 atoms in the primitive cell, 25.36 Å³ per atom, 2.95 g/cm³", "Neighbours: Na1 has 6 S at 2.86 to 3.36 Å. Na2 has 5 S at 2.83 to 3.06 Å. Cd has 4 S (2 at 2.57, 1 at 2.59 and 1 at 2.60 Å) [CdS₄ tetrahedron, angles 97 to 119°]. Ge1 and Ge2 have 4 S at 2.18 to 2.32 Å [GeS₄ tetrahedron, angles 98 to 115°]. S1 and S3 have 1 Ge at 2.20 to 2.21 Å, 1 Cd at 2.57 to 2.60 Å and 2 Na at 2.90 to 3.28 Å. S2 has 2 Ge at 2.29 and 2.32 Å (107° apart) and 2 Na at 2.99 and 3.36 Å. S4 has 1 Ge at 2.18 Å, 1 Cd at 2.57 Å (Ge–S–Cd 102°) and 1 Na at 2.92 Å. S5 has 1 Ge at 2.22 Å, 1 Cd at 2.59 Å and 2 Na at 2.83 and 2.86 Å. S6 has 2 Ge at 2.30 and 2.31 Å (110° apart) and 2 Na at 2.90 and 3.06 Å. The shortest Cd–Ge distance is 3.58 Å, Ge–Ge 3.70 Å and Na–Ge 3.79 Å.", "Formation energy: −0.714 eV per atom, from bcc Na (space group Im-3m), hcp Cd (space group P6_3/mmc), Ge (space group Fd-3m) and orthorhombic S₈ (space group Fddd).", "Magnetism: no moments survive from a start with parallel spins.", "Band gap (BEEF-vdW): 2.24 eV, direct, at Γ."]}, "run_times": {"this_calculation": ["The learned potential PET-MAD, first guess at the structure, which DFT may not use (22 atoms): 12 s on 4 vCPUs (AMD EPYC).", "VASP, BEEF-vdW single point, 2 runs (22 atoms): 2.0 min (12 k-points, spin-polarised, light settings) and 2.7 min (45 k-points) on 32 vCPUs (AMD EPYC).", "The learned potential PET-OMat, finite-difference Hessian to precondition DFT's relaxation (22 atoms): 16 s on 4 vCPUs (AMD EPYC).", "VASP, BEEF-vdW relaxation (22 atoms, 12 k-points, 3 steps): 3.4 min on 32 vCPUs (AMD EPYC).", "VASP, BEEF-vdW single point with band energies (22 atoms, 18 k-points, bands at 58 k-points): 3.0 min on 32 vCPUs (Intel Xeon).", "Together these used 6.0 vCPU-hours."]}}